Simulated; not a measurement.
{"formula": "ScAg2", "space_group": "I4/mmm", "property": "relaxed structure and ground state", "method": {"name": "BLYP", "program": "dft", "in_general": "The crystal is relaxed with density functional theory in a plane-wave PAW code, using BLYP, a GGA functional, with spin. DFT starts from a learned potential's guess (PET-MAD or PET-OMat) where that lies near the starting structure, and from the starting structure too where the guess goes far. A few collinear magnetic orders are tried wherever a moment survives, and the relaxation keeps the starting symmetry unless such an order lowers it. All this is at 0 K, for perfectly ordered crystals, without zero-point energy, spin–orbit coupling, a Hubbard U or long-range dispersion forces."}, "values": {"volume_Å3_per_atom": 20.05, "density_g_per_cm3": 7.2, "formation_energy_eV_per_atom": -0.34, "band_gap_eV": 0.0, "magnetic_order": "none"}, "structure": {"cell": {"a": 3.647, "c": 9.044}, "sites": [["Sc", "2a", 0, 0, 0], ["Ag", "4e", 0, 0, 0.3353]], "relaxed_in": "BLYP", "starting_structure": "a calculated one from the Materials Project", "before_relaxation": {"space_group": "I4/mmm", "cell": {"a": 3.538, "c": 8.926}, "sites": [["Sc", "2a", 0, 0, 0], ["Ag", "4e", 0, 0, 0.3334]]}}, "notes_on_the_results": {"notes": ["Relaxed ScAg₂: space group I4/mmm, 3 atoms in the primitive cell, 20.05 Å³ per atom, 7.20 g/cm³", "Neighbours: Sc has 10 Ag (8 at 2.98 and 2 at 3.03 Å) and 4 Sc at 3.65 Å. Ag has 5 Sc (4 at 2.98 and 1 at 3.03 Å) and 5 Ag (1 at 2.98 and 4 at 3.01 Å).", "Formation energy: −0.340 eV per atom, from hcp Sc (space group P6_3/mmc) and fcc Ag (space group Fm-3m).", "Magnetism: no moments. No lower state came from starting with parallel or opposed spins.", "Band gap (BLYP): none, so it is a metal. The density of states at the Fermi level, averaged over about 0.1 eV, is 0.45 per eV per atom."]}, "run_times": {"this_calculation": ["BLYP single point, 9 runs: from 4 s (3 atoms, 512 k-points, light settings) to 25 s (6 atoms, 288 k-points, spin-polarised, light settings) on 4 vCPUs (Intel Xeon), summing to 1.8 min.", "BLYP relaxation, 2 runs (3 atoms): 10 s (864 k-points, 6 steps) and 15 s (3,888 k-points, 4 steps) on 4 vCPUs (Intel Xeon).", "BLYP single point with band energies (3 atoms, 864 k-points, bands at 336 k-points): 34 s on 4 vCPUs (Intel Xeon).", "Together these used 11 vCPU-minutes."]}}